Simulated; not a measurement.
{"formula": "BaTaSe3", "space_group": "P6_3/mmc", "property": "electric field gradients and quadrupole couplings", "method": {"name": "r²SCAN+rVV10", "program": "dft", "known_error": "In our tests on 74 crystals, 83 quadrupole couplings of various elements lay typically 10% from the measured ones, and within 25% four times in five, though small ones can be far off."}, "notes": ["The gradients are for atoms at rest. Vzz is the tensor's principal value of largest size. A coupling is the size of eQVzz/h, for the isotope's tabulated quadrupole moment Q (Stone, IAEA, INDC(NDS)-0833, 2021).", "Spin–orbit coupling is left out, which can move the gradients at and beside Ta. In our tests it moved some heavy elements' by next to nothing, and Bi's in Bi₂Se₃ by over half."], "caution": "Some of these results are doubtful; see the notes after them.", "values": {"sites": {"Ba": {"Vzz_1e21_V_per_m2": 1.08, "asymmetry": 0.0, "Vzz_axis": "along c", "isotope": "137Ba", "quadrupole_coupling_size_MHz": 6.17, "highest_NQR_line_MHz": 3.09}, "Ta": {"Vzz_1e21_V_per_m2": -29.3, "asymmetry": 0.0, "isotope": "181Ta", "quadrupole_coupling_size_MHz": 2249, "highest_NQR_line_MHz": 482}, "Se": {"Vzz_1e21_V_per_m2": 3.76, "asymmetry": 0.38}}}, "structure": {"cell": {"a": 7.178, "c": 5.85}, "sites": [["Ba", "2c", "1/3", "2/3", 0.25], ["Ta", "2a", 0, 0, 0], ["Se", "6h", 0.8265, 0.653, 0.25]], "relaxed_in": "r²SCAN+rVV10", "starting_structure": "a calculated one from the Materials Project"}, "ground_state": {"method": "r²SCAN+rVV10", "program": "dft", "energy_above_hull_meV_per_atom": 0, "magnetic_order": "none"}, "notes_on_the_results": {"notes": ["At Ta and Se, a coarser mesh of k-points may change the gradient by up to a quarter, or by 0.04 × 10²¹ V/m² where it is small."]}, "run_times": {"this_property": ["r²SCAN+rVV10 single point with electric field gradients, 2 runs (10 atoms): 10 s (891 k-points) and 14 s (2,016 k-points) on 16 vCPUs (AMD EPYC)."]}}